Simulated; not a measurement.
{"formula": "K2AlF5", "space_group": "P4/mmm", "property": "surface energy and band edges", "of": {"face": "(1 0 1)", "termination": "half a plane of KF, with 2 F at 0.89 Å beneath it as cut"}, "method": {"name": "r²SCAN on a slab, with HSE06 for the band edges that are marked so", "program": "dft", "known_error": "In our tests on ten faces, ionisation energies were on average 0.4 eV off in HSE06 and 0.8 in r²SCAN, and up to 1.1 and 1.7 too low (MgO), and seven faces' affinities 0.3 and 0.4 eV off on average, and up to 0.9 and 1.2; the surface energy is untested."}, "notes": ["The band edges are the crystal's own, and leave out the face's states in the gap.", "The cut leaves half of one plane on each side, and a face that ends in a whole plane can have very different values.", "The cut breaks 21.9 K–F (2.80 to 2.95 Å) and 2.4 Al–F (1.84 Å) bonds per nm², for the two new faces together.", "The slab is bare and stoichiometric. A learned potential (PET-OMat) chose its cut and starting positions, from which r²SCAN relaxed it, with its middle held. A reconstruction may have been missed.", "The remaining notes are on the crystal's structure and ground state.", "A real form can lie above another if it is made at high pressure or temperature. DFT can also misrank two forms, as r²SCAN puts rutile above anatase, and hcp Co above bcc.", "The gap of a halide in r²SCAN is typically 25 to 35% too narrow, by our tests."], "caution": "Some of these results are doubtful; see the notes after them.", "values": {"surface_energy_J_per_m2": 0.41, "ionisation_energy_eV": 7.82, "electron_affinity_eV": 0.37, "ionisation_energy_hse06_eV": 8.94, "electron_affinity_hse06_eV": 0.28, "filled_surface_states_above_valence_top_eV": 0.36, "tensile_surface_stress_averaged_over_directions_N_per_m": 0.3, "outer_atoms_move_out_from_slab_middle_A": {"K": -0.1, "F": -0.03}}, "structure": {"cell": {"a": 5.901, "c": 3.69}, "sites": [["K", "2e", 0, 0.5, 0.5], ["Al", "1a", 0, 0, 0], ["F", "1b", 0, 0, 0.5], ["F", "4j", 0.2142, 0.2142, 0]], "relaxed_in": "r²SCAN", "starting_structure": "a measured one from the Crystallography Open Database", "slab": {"atoms": 96, "thickness_A": 18.8, "surface_cell": {"a": 5.9, "b": 13.92, "gamma": 90.0}}}, "ground_state": {"method": "r²SCAN", "program": "dft", "energy_above_hull_meV_per_atom": 10, "magnetic_order": "none"}, "notes_on_the_results": {"notes": ["The gap is wider than any in our tests, so the band edges may be off by more than in those.", "Another cut of this face gives 0.42 J/m², as the mean of its two sides.", "The remaining notes are on the crystal's structure and ground state.", "The crystal lies 10 meV per atom above another structure of this formula, one built by analogy with a form of K₂FeF₅, in space group Pnma."]}, "run_times": {"this_property": ["The learned potential PET-OMat, first guess at the structure, which DFT may not use (8 atoms): 17 s on 4 vCPUs (Intel Xeon).", "The learned potential PET-OMat, screening and relaxations of candidate slabs, 3 runs (at most 128 atoms): from 73 s (1 face) to 14 min (12 faces) on 16 vCPUs (AMD EPYC), summing to 17 min.", "r²SCAN relaxation in a fixed cell, 8 runs (cell with vacuum): from 14 s (32 atoms, 9 k-points, 5 steps) to 47 s (48 atoms, 9 k-points, 6 steps) on 16 vCPUs, summing to 3.5 min.", "r²SCAN single point, 9 runs: from 6 s (8 atoms, 96 k-points) to 33 s (48 atoms, 9 k-points, cell with vacuum) on 4 vCPUs (AMD EPYC), summing to 2.9 min.", "r²SCAN single point, 8 runs (cell with vacuum): from 8 s (64 atoms, 9 k-points) to 40 s (96 atoms, 8 k-points) on 16 vCPUs, summing to 2.6 min.", "r²SCAN single point with band energies, 4 runs (cell with vacuum): from 31 s (64 atoms, 9 k-points, bands at 13 k-points) to 76 s (96 atoms, 8 k-points, bands at 18 k-points) on 16 vCPUs (AMD EPYC), summing to 3.1 min.", "r²SCAN single point with band energies (8 atoms, 54 k-points, bands at 1 k-point): 4 s on 4 vCPUs (AMD EPYC).", "HSE06 single point with band energies (8 atoms, 54 k-points, bands at 3 k-points): 6 s on 16 vCPUs (Intel Xeon).", "HSE06 single point, 4 runs (cell with vacuum): from 23 s (32 atoms, 6 k-points) to 63 s (48 atoms, 4 k-points) on 16 vCPUs (AMD EPYC), summing to 3.1 min.", "Together these used 8.1 vCPU-hours.", "These runs were for 4 cuts of its faces together."]}}